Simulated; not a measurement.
{"formula": "Bi3BO6", "space_group": "Pnma", "property": "band gap", "method": {"name": "HSE06, without phonons or spin–orbit coupling, but for the values that name the coupling", "program": "dft", "known_error": "In our tests on 56 compounds of Tl, Pb or Bi, HSE06 without spin–orbit coupling missed the measured gap by 0.5 eV on average, and was usually too wide."}, "notes": ["HSE06's band edges were sought on its k-mesh, at points where the ground state's bands lie at or near their edges, and where its own levels pointed to a narrower gap. So a place that symmetry doesn't fix is usually taken from those bands, and is only rough.", "The change that spin–orbit coupling makes to the gap is from HSE06 made self-consistent with it.", "HSE06's band edges weren't searched for again with the coupling, so its gap with that may really be narrower.", "In our tests on 16 gaps under 4 eV, HSE06 with the coupling was 0.2 eV narrower than measured on average, and it can be 1 eV narrower in an ionic crystal.", "Coordinates of k are in the reciprocal axes of the conventional cell."], "caution": "The crystal's structure or ground state is in some doubt; see the notes after the results.", "structure": {"cell": {"a": 13.12, "b": 9.633, "c": 4.695}, "sites": [["Bi", "4c", 0.0663, 0.25, -0.0211], ["Bi", "8d", 0.1359, 0.5555, 0.5333], ["B", "4c", 0.3033, 0.25, 0.5775], ["O", "4c", 0.3026, 0.25, 0.2725], ["O", "4c", 0.4112, 0.25, 0.7189], ["O", "8d", 0.0363, 0.0951, 0.2718], ["O", "8d", 0.2578, 0.1198, 0.6907]], "relaxed_in": "r²SCAN", "starting_structure": "a calculated one from the Alexandria database"}, "values": {"band_gap_eV": 3.23, "gap_type": "indirect", "valence_top_at": "Γ", "conduction_bottom_at": "near k = (0, 0.21, 0.37)", "least_direct_gap_eV": 3.47, "least_direct_gap_at": "near k = (0, 0, 0.28)", "band_gap_with_spin_orbit_eV": 2.79, "least_direct_gap_with_spin_orbit_eV": 2.96}, "ground_state": {"method": "r²SCAN", "program": "dft", "energy_above_hull_meV_per_atom": 85, "band_gap_eV": 2.58, "band_gap_with_spin_orbit_eV": 2.16, "magnetic_order": "none"}, "notes_on_the_results": {"notes": ["The remaining notes are on the crystal's structure and ground state.", "The ground state's band edges weren't searched for again with spin–orbit coupling, so its gap with that may be too wide."]}, "run_times": {"this_property": ["HSE06 single point with band energies (40 atoms, 20 k-points, bands at 10 k-points): 85 s on 32 vCPUs (Intel Xeon).", "HSE06 single point with band energies (40 atoms, 6 k-points, bands at 2 k-points): 44 s on 16 vCPUs (Intel Xeon).", "HSE06+SOC single point with band energies (40 atoms, 6 k-points, bands at 2 k-points): 2.9 min on 32 vCPUs (Intel Xeon).", "Together these used 2.5 vCPU-hours."]}}